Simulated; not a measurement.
{"material": "amorphous Ta₀.₉Al₀.₁O₂.₄ on GaN", "family": "amorphous insulators on GaN and silicon carbide", "design": {"channel": "GaN", "host": "Ta", "guest": "Al", "share": 0.1, "nitrogen": 0}, "what": "one periodic stack of amorphous Ta₀.₉Al₀.₁O₂.₄ and GaN(0001), with two interfaces", "formula": "Al3Ga120Ta27H18N120O81", "method": "Quenched from the melt with the learned potential PET-MAD, and partly relaxed in r²SCAN with the channel's inner planes held. The barriers use this stack's line-up, HSE06 edges for the channel, and dielectric-dependent PBE0 edges for the vibrating glass. The channel is two mirrored halves, whose backs are capped with hydrogen and face each other across a gap.", "check_against_measurements": {"summary": "Barriers for holes were compared with 18 photoemission values from three groups, mostly of simple oxides on GaN. A change of insulator within one group's values was 0.63 eV off, against 1.03 eV for predicting no change, but among the metal oxides alone it was hardly better than predicting no change. Barriers for electrons failed the same check (1.6 eV off, no better than no change), and oxynitrides, the interface's own dipole and the other properties are unchecked.", "properties": {"barrier for holes": {"bar": "missed, with an error in a change of 0.63 eV, where 0.5 was allowed and predicting no change gives 1.03", "least_change_taken_as_resolved": "0.65 eV"}}, "failed": {"barrier for electrons": "an error in a change of 1.63 eV, against a bar of 0.50 and 1.60 for predicting no change"}}, "known_limit": "Against 12 measured cases on GaN and SiC, ten of this method's conduction edges were within about 0.8 eV, as often high as low. MgO's was about 3 eV too low, and that of an oxide of Al and Ti 1.5 eV too high. So a change in the barrier for electrons between insulators was no better than predicting none.", "caveats": ["By our own rule, a cell is partly crystallised if its cations' strongest Bragg peak is over half a perfect crystal's. Glassy ones have 0.15 to 0.4 of it, and some lie between.", "The hybrid's gaps of these glasses can miss those of real films by about 2 eV either way. Silica's is 9.9 eV against a measured 8.9 (Afanas'ev and Stesmans, 2000), and MgO's barriers on GaN are 2.3 eV for holes and 0.1 for electrons, against a measured 1.2 and 2.8 (Supardan and colleagues, 2019)."], "against_photoemission": "This very pair wasn't compared. In the check's Ta₂O₅ on GaN, the insulator's conduction edge over the channel's valence edge is 0.78 eV above one group's measured value, and the barrier for holes is 0.44 eV above one group's measured value. This design may miss by another amount.", "quench_ps": 13.8, "partly_crystallised": false, "strongest_bragg_peak_of_the_cations": 0.209, "barriers_ev": {"electrons": 1.535, "holes": 1.059}, "r2scan_gap_at_one_k_point_ev": 1.965, "largest_force_left_ev_angstrom": 0.104, "structure_from_learned_potential": {"lattice_angstrom": [[9.567, 5.524, 0.0], [-9.567, 5.524, 0.0], [0.0, 0.0, 46.117]], "sites_fractional": [["Ga", 0.9988, 0.5007, 0.6083], ["Ga", 0.1636, 0.8319, 0.6081], ["Ga", 0.9973, 0.9997, 0.6091], ["Ga", 0.1614, 0.3294, 0.6078], ["Ga", 0.3315, 0.6708, 0.6083], ["Ga", 0.3285, 0.165, 0.6062], ["Ga", 0.499, 0.5005, 0.6014], ["Ga", 0.6635, 0.8359, 0.6096], ["Ga", 0.4979, 0.0008, 0.6079], ["Ga", 0.6663, 0.331, 0.6094], ["Ga", 0.8354, 0.6658, 0.6094], ["Ga", 0.8326, 0.1687, 0.6086], ["N", 0.164, 0.6652, 0.594], ["N", 0.3307, 0.9983, 0.5942], ["N", 0.1629, 0.1651, 0.594], ["N", 0.3308, 0.5005, 0.5954], ["N", 0.4994, 0.8353, 0.5939], ["N", 0.4991, 0.3334, 0.5941], ["N", 0.6677, 0.6692, 0.5959], ["N", 0.8306, 0.9998, 0.5954], ["N", 0.6647, 0.1653, 0.5944], ["N", 0.8303, 0.4968, 0.5948], ["N", 0.9974, 0.8342, 0.5945], ["N", 0.9989, 0.3354, 0.5937], ["Ga", 0.1659, 0.6663, 0.552], ["Ga", 0.333, 0.9988, 0.5519], ["Ga", 0.1654, 0.1659, 0.5518], ["Ga", 0.3312, 0.5002, 0.5516], ["Ga", 0.5004, 0.8341, 0.552], ["Ga", 0.5005, 0.332, 0.5512], ["Ga", 0.6692, 0.6693, 0.5519], ["Ga", 0.8332, 0.0004, 0.5527], ["Ga", 0.6667, 0.1663, 0.5522], ["Ga", 0.8331, 0.4993, 0.5524], ["Ga", 0.0, 0.8339, 0.5524], ["Ga", 0.9993, 0.3338, 0.5519], ["N", 0.0, 0.5, 0.5382], ["N", 0.1667, 0.8333, 0.5382], ["N", 0.0, 0.0, 0.5382], ["N", 0.1667, 0.3333, 0.5382], ["N", 0.3333, 0.6667, 0.5382], ["N", 0.3333, 0.1667, 0.5382], ["N", 0.5, 0.5, 0.5382], ["N", 0.6667, 0.8333, 0.5382], ["N", 0.5, 0.0, 0.5382], ["N", 0.6667, 0.3333, 0.5382], ["N", 0.8333, 0.6667, 0.5382], ["N", 0.8333, 0.1667, 0.5382], ["Ga", 0.0, 0.5, 0.4958], ["Ga", 0.1667, 0.8333, 0.4958], ["Ga", 0.0, 0.0, 0.4958], ["Ga", 0.1667, 0.3333, 0.4958], ["Ga", 0.3333, 0.6667, 0.4958], ["Ga", 0.3333, 0.1667, 0.4958], ["Ga", 0.5, 0.5, 0.4958], ["Ga", 0.6667, 0.8333, 0.4958], ["Ga", 0.5, 0.0, 0.4958], ["Ga", 0.6667, 0.3333, 0.4958], ["Ga", 0.8333, 0.6667, 0.4958], ["Ga", 0.8333, 0.1667, 0.4958], ["N", 0.1667, 0.6667, 0.4819], ["N", 0.3333, 1.0, 0.4819], ["N", 0.1667, 0.1667, 0.4819], ["N", 0.3333, 0.5, 0.4819], ["N", 0.5, 0.8333, 0.4819], ["N", 0.5, 0.3333, 0.4819], ["N", 0.6667, 0.6667, 0.4819], ["N", 0.8333, 1.0, 0.4819], ["N", 0.6667, 0.1667, 0.4819], ["N", 0.8333, 0.5, 0.4819], ["N", 0.0, 0.8333, 0.4819], ["N", 1.0, 0.3333, 0.4819], ["Ga", 0.1667, 0.6667, 0.4394], ["Ga", 0.3333, 1.0, 0.4394], ["Ga", 0.1667, 0.1667, 0.4394], ["Ga", 0.3333, 0.5, 0.4394], ["Ga", 0.5, 0.8333, 0.4394], ["Ga", 0.5, 0.3333, 0.4394], ["Ga", 0.6667, 0.6667, 0.4394], ["Ga", 0.8333, 1.0, 0.4394], ["Ga", 0.6667, 0.1667, 0.4394], ["Ga", 0.8333, 0.5, 0.4394], ["Ga", 0.0, 0.8333, 0.4394], ["Ga", 1.0, 0.3333, 0.4394], ["N", 0.0, 0.5, 0.4256], ["N", 0.1667, 0.8333, 0.4256], ["N", 0.0, 0.0, 0.4256], ["N", 0.1667, 0.3333, 0.4256], ["N", 0.3333, 0.6667, 0.4256], ["N", 0.3333, 0.1667, 0.4256], ["N", 0.5, 0.5, 0.4256], ["N", 0.6667, 0.8333, 0.4256], ["N", 0.5, 0.0, 0.4256], ["N", 0.6667, 0.3333, 0.4256], ["N", 0.8333, 0.6667, 0.4256], ["N", 0.8333, 0.1667, 0.4256], ["Ga", 0.0, 0.5, 0.3831], ["Ga", 0.1667, 0.8333, 0.3831], ["Ga", 0.0, 0.0, 0.3831], ["Ga", 0.1667, 0.3333, 0.3831], ["Ga", 0.3333, 0.6667, 0.3831], ["Ga", 0.3333, 0.1667, 0.3831], ["Ga", 0.5, 0.5, 0.3831], ["Ga", 0.6667, 0.8333, 0.3831], ["Ga", 0.5, 0.0, 0.3831], ["Ga", 0.6667, 0.3333, 0.3831], ["Ga", 0.8333, 0.6667, 0.3831], ["Ga", 0.8333, 0.1667, 0.3831], ["N", 0.1667, 0.6667, 0.3693], ["N", 0.3333, 1.0, 0.3693], ["N", 0.1667, 0.1667, 0.3693], ["N", 0.3333, 0.5, 0.3693], ["N", 0.5, 0.8333, 0.3693], ["N", 0.5, 0.3333, 0.3693], ["N", 0.6667, 0.6667, 0.3693], ["N", 0.8333, 1.0, 0.3693], ["N", 0.6667, 0.1667, 0.3693], ["N", 0.8333, 0.5, 0.3693], ["N", 0.0, 0.8333, 0.3693], ["N", 1.0, 0.3333, 0.3693], ["H", 0.3333, 1.0, 0.3471], ["H", 0.1667, 0.1667, 0.3471], ["H", 0.3333, 0.5, 0.3471], ["H", 0.5, 0.8333, 0.3471], ["H", 0.6667, 0.6667, 0.3471], ["H", 0.6667, 0.1667, 0.3471], ["H", 0.8333, 0.5, 0.3471], ["H", 0.0, 0.8333, 0.3471], ["H", 1.0, 0.3333, 0.3471], ["Ga", 0.0091, 0.5019, 0.0015], ["Ga", 0.1684, 0.8321, 0.0004], ["Ga", 0.0039, 0.9999, 0.0007], ["Ga", 0.1748, 0.3362, 0.9973], ["Ga", 0.3393, 0.6686, 0.0004], ["Ga", 0.3367, 0.1681, 0.0014], ["Ga", 0.5056, 0.499, 0.998], ["Ga", 0.6709, 0.8349, 0.9979], ["Ga", 0.5041, 0.0102, 0.9992], ["Ga", 0.6798, 0.3361, 0.9992], ["Ga", 0.8373, 0.6681, 0.0035], ["Ga", 0.8342, 0.1609, 0.998], ["N", 0.1735, 0.6696, 0.0148], ["N", 0.3335, 0.9996, 0.014], ["N", 0.1671, 0.1684, 0.0141], ["N", 0.3405, 0.5006, 0.0136], ["N", 0.5067, 0.8413, 0.012], ["N", 0.5108, 0.3356, 0.0131], ["N", 0.6668, 0.6678, 0.0137], ["N", 0.8353, 0.9973, 0.0135], ["N", 0.6748, 0.1694, 0.0141], ["N", 0.8411, 0.5021, 0.0146], ["N", 0.0043, 0.8346, 0.0155], ["N", 0.0029, 0.3286, 0.0123], ["Ga", 0.1677, 0.6674, 0.0566], ["Ga", 0.3333, 0.9998, 0.0562], ["Ga", 0.1663, 0.1674, 0.0561], ["Ga", 0.3341, 0.4994, 0.0557], ["Ga", 0.5015, 0.835, 0.0553], ["Ga", 0.5022, 0.3345, 0.0557], ["Ga", 0.6654, 0.6668, 0.056], ["Ga", 0.8332, 0.9995, 0.0558], ["Ga", 0.6682, 0.1672, 0.056], ["Ga", 0.834, 0.4994, 0.0566], ["Ga", 0.0012, 0.8342, 0.057], ["Ga", 0.0004, 0.3314, 0.0553], ["N", 0.0, 0.5, 0.0702], ["N", 0.1667, 0.8333, 0.0702], ["N", 0.0, 0.0, 0.0702], ["N", 0.1667, 0.3333, 0.0702], ["N", 0.3333, 0.6667, 0.0702], ["N", 0.3333, 0.1667, 0.0702], ["N", 0.5, 0.5, 0.0702], ["N", 0.6667, 0.8333, 0.0702], ["N", 0.5, 0.0, 0.0702], ["N", 0.6667, 0.3333, 0.0702], ["N", 0.8333, 0.6667, 0.0702], ["N", 0.8333, 0.1667, 0.0702], ["Ga", 0.0, 0.5, 0.1126], ["Ga", 0.1667, 0.8333, 0.1126], ["Ga", 0.0, 0.0, 0.1126], ["Ga", 0.1667, 0.3333, 0.1126], ["Ga", 0.3333, 0.6667, 0.1126], ["Ga", 0.3333, 0.1667, 0.1126], ["Ga", 0.5, 0.5, 0.1126], ["Ga", 0.6667, 0.8333, 0.1126], ["Ga", 0.5, 0.0, 0.1126], ["Ga", 0.6667, 0.3333, 0.1126], ["Ga", 0.8333, 0.6667, 0.1126], ["Ga", 0.8333, 0.1667, 0.1126], ["N", 0.1667, 0.6667, 0.1265], ["N", 0.3333, 1.0, 0.1265], ["N", 0.1667, 0.1667, 0.1265], ["N", 0.3333, 0.5, 0.1265], ["N", 0.5, 0.8333, 0.1265], ["N", 0.5, 0.3333, 0.1265], ["N", 0.6667, 0.6667, 0.1265], ["N", 0.8333, 1.0, 0.1265], ["N", 0.6667, 0.1667, 0.1265], ["N", 0.8333, 0.5, 0.1265], ["N", 0.0, 0.8333, 0.1265], ["N", 1.0, 0.3333, 0.1265], ["Ga", 0.1667, 0.6667, 0.169], ["Ga", 0.3333, 1.0, 0.169], ["Ga", 0.1667, 0.1667, 0.169], ["Ga", 0.3333, 0.5, 0.169], ["Ga", 0.5, 0.8333, 0.169], ["Ga", 0.5, 0.3333, 0.169], ["Ga", 0.6667, 0.6667, 0.169], ["Ga", 0.8333, 1.0, 0.169], ["Ga", 0.6667, 0.1667, 0.169], ["Ga", 0.8333, 0.5, 0.169], ["Ga", 0.0, 0.8333, 0.169], ["Ga", 1.0, 0.3333, 0.169], ["N", 0.0, 0.5, 0.1828], ["N", 0.1667, 0.8333, 0.1828], ["N", 0.0, 0.0, 0.1828], ["N", 0.1667, 0.3333, 0.1828], ["N", 0.3333, 0.6667, 0.1828], ["N", 0.3333, 0.1667, 0.1828], ["N", 0.5, 0.5, 0.1828], ["N", 0.6667, 0.8333, 0.1828], ["N", 0.5, 0.0, 0.1828], ["N", 0.6667, 0.3333, 0.1828], ["N", 0.8333, 0.6667, 0.1828], ["N", 0.8333, 0.1667, 0.1828], ["Ga", 0.0, 0.5, 0.2253], ["Ga", 0.1667, 0.8333, 0.2253], ["Ga", 0.0, 0.0, 0.2253], ["Ga", 0.1667, 0.3333, 0.2253], ["Ga", 0.3333, 0.6667, 0.2253], ["Ga", 0.3333, 0.1667, 0.2253], ["Ga", 0.5, 0.5, 0.2253], ["Ga", 0.6667, 0.8333, 0.2253], ["Ga", 0.5, 0.0, 0.2253], ["Ga", 0.6667, 0.3333, 0.2253], ["Ga", 0.8333, 0.6667, 0.2253], ["Ga", 0.8333, 0.1667, 0.2253], ["N", 0.1667, 0.6667, 0.2391], ["N", 0.3333, 1.0, 0.2391], ["N", 0.1667, 0.1667, 0.2391], ["N", 0.3333, 0.5, 0.2391], ["N", 0.5, 0.8333, 0.2391], ["N", 0.5, 0.3333, 0.2391], ["N", 0.6667, 0.6667, 0.2391], ["N", 0.8333, 1.0, 0.2391], ["N", 0.6667, 0.1667, 0.2391], ["N", 0.8333, 0.5, 0.2391], ["N", 0.0, 0.8333, 0.2391], ["N", 1.0, 0.3333, 0.2391], ["H", 0.3333, 1.0, 0.2613], ["H", 0.1667, 0.1667, 0.2613], ["H", 0.3333, 0.5, 0.2613], ["H", 0.5, 0.8333, 0.2613], ["H", 0.6667, 0.6667, 0.2613], ["H", 0.6667, 0.1667, 0.2613], ["H", 0.8333, 0.5, 0.2613], ["H", 0.0, 0.8333, 0.2613], ["H", 1.0, 0.3333, 0.2613], ["O", 0.9885, 0.0007, 0.649], ["O", 0.5097, 0.0865, 0.9632], ["Ta", 0.1177, 0.8572, 0.7748], ["O", 0.3732, 0.7354, 0.8544], ["Ta", 0.4673, 0.1687, 0.6693], ["O", 0.9818, 0.7005, 0.7557], ["Ta", 0.8406, 0.866, 0.8174], ["O", 0.9626, 0.6339, 0.9159], ["O", 0.2711, 0.8247, 0.7752], ["Al", 0.6814, 0.6615, 0.9441], ["Ta", 0.5407, 0.7435, 0.8626], ["Ta", 0.6955, 0.9394, 0.7327], ["O", 0.933, 0.0685, 0.8132], ["O", 0.7904, 0.8617, 0.7754], ["O", 0.7999, 0.1065, 0.9591], ["O", 0.0078, 0.5029, 0.6504], ["O", 0.6696, 0.8562, 0.8344], ["Ta", 0.2336, 0.6038, 0.7189], ["O", 0.941, 0.2665, 0.7055], ["O", 0.7952, 0.7226, 0.9135], ["O", 0.3368, 0.028, 0.81], ["O", 0.7631, 0.328, 0.9067], ["O", 0.4109, 0.7359, 0.7034], ["O", 0.7244, 0.4162, 0.8121], ["Ta", 0.4551, 0.9956, 0.7787], ["O", 0.1757, 0.0056, 0.7506], ["O", 0.138, 0.3157, 0.647], ["O", 0.0488, 0.4228, 0.912], ["O", 0.1406, 0.8022, 0.647], ["O", 0.9912, 0.8185, 0.6954], ["O", 0.3591, 0.4958, 0.9134], ["O", 0.4569, 0.1184, 0.7528], ["O", 0.5006, 0.2774, 0.8526], ["O", 0.3677, 0.3136, 0.7514], ["Al", 0.0652, 0.0794, 0.888], ["O", 0.6149, 0.1098, 0.803], ["O", 0.1222, 0.2758, 0.7561], ["Al", 0.2556, 0.7723, 0.8749], ["O", 0.8535, 0.6481, 0.6479], ["O", 0.3633, 0.0338, 0.6996], ["O", 0.1988, 0.3592, 0.811], ["O", 0.0816, 0.725, 0.8642], ["O", 0.9635, 0.3308, 0.7903], ["O", 0.2791, 0.5384, 0.7533], ["Ta", 0.0169, 0.246, 0.8287], ["O", 0.7221, 0.6589, 0.809], ["O", 0.8548, 0.2065, 0.6475], ["Ta", 0.0103, 0.9908, 0.6884], ["O", 0.8929, 0.8457, 0.8558], ["O", 0.0369, 0.5058, 0.9623], ["O", 0.3514, 0.7088, 0.6468], ["O", 0.8599, 0.2743, 0.8375], ["O", 0.8141, 0.1066, 0.7539], ["O", 0.0175, 0.8702, 0.8055], ["O", 0.9895, 0.9681, 0.9609], ["O", 0.1364, 0.8225, 0.9607], ["O", 0.6363, 0.8362, 0.6495], ["Ta", 0.2382, 0.5458, 0.9313], ["O", 0.3543, 0.9596, 0.8717], ["O", 0.3411, 0.6671, 0.9613], ["Ta", 0.8633, 0.5153, 0.7394], ["O", 0.626, 0.0587, 0.9137], ["O", 0.4862, 0.2708, 0.9185], ["Ta", 0.0042, 0.6771, 0.6725], ["O", 0.8298, 0.6734, 0.9636], ["Ta", 0.9682, 0.2876, 0.748], ["Ta", 0.9169, 0.4556, 0.9288], ["O", 0.0495, 0.2065, 0.8646], ["Ta", 0.3372, 0.1614, 0.726], ["Ta", 0.3457, 0.0901, 0.8486], ["O", 0.5307, 0.5707, 0.856], ["O", 0.867, 0.9818, 0.7095], ["Ta", 0.9928, 0.8262, 0.9407], ["O", 0.2038, 0.1993, 0.9104], ["O", 0.7062, 0.5365, 0.7509], ["Ta", 0.0096, 0.3421, 0.6683], ["O", 0.1859, 0.4675, 0.6926], ["O", 0.179, 0.1374, 0.7027], ["O", 0.4581, 0.4006, 0.806], ["O", 0.1817, 0.0769, 0.8578], ["O", 0.7372, 0.3492, 0.9594], ["O", 0.1398, 0.6916, 0.7021], ["O", 0.8944, 0.0357, 0.906], ["Ta", 0.5942, 0.46, 0.8343], ["O", 0.2572, 0.6902, 0.9071], ["O", 0.6771, 0.8175, 0.9561], ["Ta", 0.4963, 0.8474, 0.6696], ["Ta", 0.6627, 0.6668, 0.7672], ["O", 0.488, 0.0024, 0.6497], ["Ta", 0.6028, 0.2051, 0.9316], ["Ta", 0.775, 0.2877, 0.8026], ["O", 0.6088, 0.8194, 0.8986], ["Ta", 0.7365, 0.9809, 0.927], ["O", 0.7693, 0.5585, 0.8615], ["O", 0.6265, 0.9819, 0.7001], ["O", 0.7855, 0.3362, 0.7585], ["O", 0.4844, 0.6016, 0.7796], ["O", 0.5431, 0.9126, 0.7591], ["O", 0.0519, 0.9098, 0.9033], ["Ta", 0.3146, 0.4137, 0.7769], ["O", 0.6276, 0.2934, 0.6478], ["O", 0.8575, 0.5171, 0.7001], ["O", 0.5329, 0.5079, 0.9572], ["O", 0.6433, 0.7466, 0.7314], ["Ta", 0.343, 0.3224, 0.9335], ["O", 0.3288, 0.1574, 0.6458], ["O", 0.4759, 0.2929, 0.699], ["Ta", 0.915, 0.7121, 0.8789], ["O", 0.2138, 0.3726, 0.9578], ["O", 0.0323, 0.4912, 0.7403], ["O", 0.3222, 0.2067, 0.9642]]}, "structure_after_r2scan": {"lattice_angstrom": [[9.567, 5.524, 0.0], [-9.567, 5.524, 0.0], [0.0, 0.0, 46.117]], "sites_fractional": [["Ga", 0.9985, 0.4991, 0.6093], ["Ga", 0.1624, 0.8296, 0.6089], ["Ga", 0.9966, 0.998, 0.6094], ["Ga", 0.1624, 0.3281, 0.6072], ["Ga", 0.3317, 0.6706, 0.609], ["Ga", 0.3285, 0.1632, 0.6067], ["Ga", 0.4991, 0.4996, 0.6022], ["Ga", 0.6629, 0.835, 0.6107], ["Ga", 0.4982, 0.9993, 0.6081], ["Ga", 0.6665, 0.3304, 0.6095], ["Ga", 0.8345, 0.6645, 0.6095], ["Ga", 0.8321, 0.1675, 0.6093], ["N", 0.1639, 0.6637, 0.5944], ["N", 0.3303, 0.9962, 0.5945], ["N", 0.1631, 0.163, 0.5939], ["N", 0.3313, 0.5004, 0.5954], ["N", 0.4997, 0.8342, 0.5941], ["N", 0.4988, 0.3324, 0.5943], ["N", 0.6671, 0.6688, 0.5961], ["N", 0.8299, 0.9986, 0.5957], ["N", 0.6649, 0.1645, 0.5945], ["N", 0.8309, 0.496, 0.5949], ["N", 0.9971, 0.8329, 0.5946], ["N", 0.9989, 0.3342, 0.594], ["Ga", 0.1658, 0.666, 0.5524], ["Ga", 0.3328, 0.9983, 0.5522], ["Ga", 0.1654, 0.1655, 0.5519], ["Ga", 0.3314, 0.5004, 0.5518], ["Ga", 0.5005, 0.834, 0.5523], ["Ga", 0.5005, 0.3319, 0.5515], ["Ga", 0.6692, 0.6695, 0.5522], ["Ga", 0.8329, 0.0002, 0.553], ["Ga", 0.6668, 0.1661, 0.5524], ["Ga", 0.8334, 0.4992, 0.5526], ["Ga", 0.0001, 0.8338, 0.5526], ["Ga", 0.999, 0.3338, 0.5522], ["N", 0.0, 0.5, 0.5382], ["N", 0.1667, 0.8333, 0.5382], ["N", 0.0, 0.0, 0.5382], ["N", 0.1667, 0.3333, 0.5382], ["N", 0.3333, 0.6667, 0.5382], ["N", 0.3333, 0.1667, 0.5382], ["N", 0.5, 0.5, 0.5382], ["N", 0.6667, 0.8333, 0.5382], ["N", 0.5, 0.0, 0.5382], ["N", 0.6667, 0.3333, 0.5382], ["N", 0.8333, 0.6667, 0.5382], ["N", 0.8333, 0.1667, 0.5382], ["Ga", 0.0, 0.5, 0.4958], ["Ga", 0.1667, 0.8333, 0.4958], ["Ga", 0.0, 0.0, 0.4958], ["Ga", 0.1667, 0.3333, 0.4958], ["Ga", 0.3333, 0.6667, 0.4958], ["Ga", 0.3333, 0.1667, 0.4958], ["Ga", 0.5, 0.5, 0.4958], ["Ga", 0.6667, 0.8333, 0.4958], ["Ga", 0.5, 0.0, 0.4958], ["Ga", 0.6667, 0.3333, 0.4958], ["Ga", 0.8333, 0.6667, 0.4958], ["Ga", 0.8333, 0.1667, 0.4958], ["N", 0.1667, 0.6667, 0.4819], ["N", 0.3333, 1.0, 0.4819], ["N", 0.1667, 0.1667, 0.4819], ["N", 0.3333, 0.5, 0.4819], ["N", 0.5, 0.8333, 0.4819], ["N", 0.5, 0.3333, 0.4819], ["N", 0.6667, 0.6667, 0.4819], ["N", 0.8333, 1.0, 0.4819], ["N", 0.6667, 0.1667, 0.4819], ["N", 0.8333, 0.5, 0.4819], ["N", 0.0, 0.8333, 0.4819], ["N", 1.0, 0.3333, 0.4819], ["Ga", 0.1667, 0.6667, 0.4394], ["Ga", 0.3333, 1.0, 0.4394], ["Ga", 0.1667, 0.1667, 0.4394], ["Ga", 0.3333, 0.5, 0.4394], ["Ga", 0.5, 0.8333, 0.4394], ["Ga", 0.5, 0.3333, 0.4394], ["Ga", 0.6667, 0.6667, 0.4394], ["Ga", 0.8333, 1.0, 0.4394], ["Ga", 0.6667, 0.1667, 0.4394], ["Ga", 0.8333, 0.5, 0.4394], ["Ga", 0.0, 0.8333, 0.4394], ["Ga", 1.0, 0.3333, 0.4394], ["N", 0.0, 0.5, 0.4256], ["N", 0.1667, 0.8333, 0.4256], ["N", 0.0, 0.0, 0.4256], ["N", 0.1667, 0.3333, 0.4256], ["N", 0.3333, 0.6667, 0.4256], ["N", 0.3333, 0.1667, 0.4256], ["N", 0.5, 0.5, 0.4256], ["N", 0.6667, 0.8333, 0.4256], ["N", 0.5, 0.0, 0.4256], ["N", 0.6667, 0.3333, 0.4256], ["N", 0.8333, 0.6667, 0.4256], ["N", 0.8333, 0.1667, 0.4256], ["Ga", 0.0, 0.5, 0.3831], ["Ga", 0.1667, 0.8333, 0.3831], ["Ga", 0.0, 0.0, 0.3831], ["Ga", 0.1667, 0.3333, 0.3831], ["Ga", 0.3333, 0.6667, 0.3831], ["Ga", 0.3333, 0.1667, 0.3831], ["Ga", 0.5, 0.5, 0.3831], ["Ga", 0.6667, 0.8333, 0.3831], ["Ga", 0.5, 0.0, 0.3831], ["Ga", 0.6667, 0.3333, 0.3831], ["Ga", 0.8333, 0.6667, 0.3831], ["Ga", 0.8333, 0.1667, 0.3831], ["N", 0.1667, 0.6667, 0.3693], ["N", 0.3333, 1.0, 0.3693], ["N", 0.1667, 0.1667, 0.3693], ["N", 0.3333, 0.5, 0.3693], ["N", 0.5, 0.8333, 0.3693], ["N", 0.5, 0.3333, 0.3693], ["N", 0.6667, 0.6667, 0.3693], ["N", 0.8333, 1.0, 0.3693], ["N", 0.6667, 0.1667, 0.3693], ["N", 0.8333, 0.5, 0.3693], ["N", 0.0, 0.8333, 0.3693], ["N", 1.0, 0.3333, 0.3693], ["H", 0.3333, 1.0, 0.3471], ["H", 0.1667, 0.1667, 0.3471], ["H", 0.3333, 0.5, 0.3471], ["H", 0.5, 0.8333, 0.3471], ["H", 0.6667, 0.6667, 0.3471], ["H", 0.6667, 0.1667, 0.3471], ["H", 0.8333, 0.5, 0.3471], ["H", 0.0, 0.8333, 0.3471], ["H", 1.0, 0.3333, 0.3471], ["Ga", 0.0065, 0.5021, 0.0013], ["Ga", 0.1657, 0.8323, 0.0002], ["Ga", 0.0018, 0.0007, 0.001], ["Ga", 0.1722, 0.3366, 0.9975], ["Ga", 0.3369, 0.6693, 0.0005], ["Ga", 0.3345, 0.169, 0.0012], ["Ga", 0.5029, 0.4993, 0.9982], ["Ga", 0.6682, 0.8352, 0.9983], ["Ga", 0.5016, 0.0114, 0.9992], ["Ga", 0.6769, 0.336, 0.9993], ["Ga", 0.8345, 0.6685, 0.0035], ["Ga", 0.8308, 0.1604, 0.998], ["N", 0.1709, 0.6697, 0.0146], ["N", 0.3308, 0.0, 0.0139], ["N", 0.1653, 0.1692, 0.0142], ["N", 0.3383, 0.5013, 0.0135], ["N", 0.5045, 0.842, 0.012], ["N", 0.5086, 0.336, 0.0131], ["N", 0.6645, 0.6682, 0.0138], ["N", 0.8332, 0.9977, 0.0136], ["N", 0.6726, 0.17, 0.0142], ["N", 0.8389, 0.5026, 0.0143], ["N", 0.002, 0.8349, 0.0153], ["N", 0.0004, 0.329, 0.0122], ["Ga", 0.1673, 0.6675, 0.0565], ["Ga", 0.3328, 0.9997, 0.0561], ["Ga", 0.166, 0.1675, 0.0561], ["Ga", 0.3339, 0.4995, 0.0557], ["Ga", 0.5011, 0.8352, 0.0553], ["Ga", 0.5019, 0.3345, 0.0557], ["Ga", 0.6651, 0.6668, 0.0561], ["Ga", 0.833, 0.9997, 0.0558], ["Ga", 0.6679, 0.1673, 0.056], ["Ga", 0.8338, 0.4996, 0.0565], ["Ga", 0.0009, 0.8342, 0.0569], ["Ga", 0.0, 0.3315, 0.0552], ["N", 0.0, 0.5, 0.0702], ["N", 0.1667, 0.8333, 0.0702], ["N", 0.0, 0.0, 0.0702], ["N", 0.1667, 0.3333, 0.0702], ["N", 0.3333, 0.6667, 0.0702], ["N", 0.3333, 0.1667, 0.0702], ["N", 0.5, 0.5, 0.0702], ["N", 0.6667, 0.8333, 0.0702], ["N", 0.5, 0.0, 0.0702], ["N", 0.6667, 0.3333, 0.0702], ["N", 0.8333, 0.6667, 0.0702], ["N", 0.8333, 0.1667, 0.0702], ["Ga", 0.0, 0.5, 0.1126], ["Ga", 0.1667, 0.8333, 0.1126], ["Ga", 0.0, 0.0, 0.1126], ["Ga", 0.1667, 0.3333, 0.1126], ["Ga", 0.3333, 0.6667, 0.1126], ["Ga", 0.3333, 0.1667, 0.1126], ["Ga", 0.5, 0.5, 0.1126], ["Ga", 0.6667, 0.8333, 0.1126], ["Ga", 0.5, 0.0, 0.1126], ["Ga", 0.6667, 0.3333, 0.1126], ["Ga", 0.8333, 0.6667, 0.1126], ["Ga", 0.8333, 0.1667, 0.1126], ["N", 0.1667, 0.6667, 0.1265], ["N", 0.3333, 1.0, 0.1265], ["N", 0.1667, 0.1667, 0.1265], ["N", 0.3333, 0.5, 0.1265], ["N", 0.5, 0.8333, 0.1265], ["N", 0.5, 0.3333, 0.1265], ["N", 0.6667, 0.6667, 0.1265], ["N", 0.8333, 1.0, 0.1265], ["N", 0.6667, 0.1667, 0.1265], ["N", 0.8333, 0.5, 0.1265], ["N", 0.0, 0.8333, 0.1265], ["N", 1.0, 0.3333, 0.1265], ["Ga", 0.1667, 0.6667, 0.169], ["Ga", 0.3333, 1.0, 0.169], ["Ga", 0.1667, 0.1667, 0.169], ["Ga", 0.3333, 0.5, 0.169], ["Ga", 0.5, 0.8333, 0.169], ["Ga", 0.5, 0.3333, 0.169], ["Ga", 0.6667, 0.6667, 0.169], ["Ga", 0.8333, 1.0, 0.169], ["Ga", 0.6667, 0.1667, 0.169], ["Ga", 0.8333, 0.5, 0.169], ["Ga", 0.0, 0.8333, 0.169], ["Ga", 1.0, 0.3333, 0.169], ["N", 0.0, 0.5, 0.1828], ["N", 0.1667, 0.8333, 0.1828], ["N", 0.0, 0.0, 0.1828], ["N", 0.1667, 0.3333, 0.1828], ["N", 0.3333, 0.6667, 0.1828], ["N", 0.3333, 0.1667, 0.1828], ["N", 0.5, 0.5, 0.1828], ["N", 0.6667, 0.8333, 0.1828], ["N", 0.5, 0.0, 0.1828], ["N", 0.6667, 0.3333, 0.1828], ["N", 0.8333, 0.6667, 0.1828], ["N", 0.8333, 0.1667, 0.1828], ["Ga", 0.0, 0.5, 0.2253], ["Ga", 0.1667, 0.8333, 0.2253], ["Ga", 0.0, 0.0, 0.2253], ["Ga", 0.1667, 0.3333, 0.2253], ["Ga", 0.3333, 0.6667, 0.2253], ["Ga", 0.3333, 0.1667, 0.2253], ["Ga", 0.5, 0.5, 0.2253], ["Ga", 0.6667, 0.8333, 0.2253], ["Ga", 0.5, 0.0, 0.2253], ["Ga", 0.6667, 0.3333, 0.2253], ["Ga", 0.8333, 0.6667, 0.2253], ["Ga", 0.8333, 0.1667, 0.2253], ["N", 0.1667, 0.6667, 0.2391], ["N", 0.3333, 1.0, 0.2391], ["N", 0.1667, 0.1667, 0.2391], ["N", 0.3333, 0.5, 0.2391], ["N", 0.5, 0.8333, 0.2391], ["N", 0.5, 0.3333, 0.2391], ["N", 0.6667, 0.6667, 0.2391], ["N", 0.8333, 1.0, 0.2391], ["N", 0.6667, 0.1667, 0.2391], ["N", 0.8333, 0.5, 0.2391], ["N", 0.0, 0.8333, 0.2391], ["N", 1.0, 0.3333, 0.2391], ["H", 0.3333, 1.0, 0.2613], ["H", 0.1667, 0.1667, 0.2613], ["H", 0.3333, 0.5, 0.2613], ["H", 0.5, 0.8333, 0.2613], ["H", 0.6667, 0.6667, 0.2613], ["H", 0.6667, 0.1667, 0.2613], ["H", 0.8333, 0.5, 0.2613], ["H", 0.0, 0.8333, 0.2613], ["H", 1.0, 0.3333, 0.2613], ["O", 0.9859, 0.9956, 0.6489], ["O", 0.5029, 0.0889, 0.9635], ["Ta", 0.1234, 0.8571, 0.7786], ["O", 0.3574, 0.7316, 0.8548], ["Ta", 0.4705, 0.1661, 0.6692], ["O", 0.9921, 0.688, 0.7607], ["Ta", 0.8231, 0.8641, 0.8168], ["O", 0.9508, 0.6318, 0.9156], ["O", 0.2732, 0.8121, 0.7775], ["Al", 0.6739, 0.6623, 0.9439], ["Ta", 0.5236, 0.737, 0.8631], ["Ta", 0.702, 0.9417, 0.7337], ["O", 0.9107, 0.065, 0.8147], ["O", 0.7633, 0.8601, 0.775], ["O", 0.7884, 0.1035, 0.9592], ["O", 0.0017, 0.4955, 0.6508], ["O", 0.65, 0.8492, 0.8348], ["Ta", 0.2221, 0.5965, 0.7181], ["O", 0.9859, 0.2561, 0.7052], ["O", 0.785, 0.7218, 0.9131], ["O", 0.3014, 0.0096, 0.8083], ["O", 0.7541, 0.326, 0.9065], ["O", 0.4015, 0.7363, 0.7054], ["O", 0.7156, 0.4162, 0.8138], ["Ta", 0.4524, 0.9833, 0.7801], ["O", 0.1743, 0.9861, 0.7501], ["O", 0.1423, 0.309, 0.6464], ["O", 0.0412, 0.422, 0.9121], ["O", 0.1314, 0.7933, 0.6473], ["O", 0.986, 0.8115, 0.6953], ["O", 0.3497, 0.4971, 0.9134], ["O", 0.4536, 0.1026, 0.7533], ["O", 0.4821, 0.2731, 0.8516], ["O", 0.3634, 0.2922, 0.7516], ["Al", 0.0534, 0.08, 0.8886], ["O", 0.6014, 0.1133, 0.8054], ["O", 0.111, 0.2224, 0.7639], ["Al", 0.2417, 0.7711, 0.875], ["O", 0.8431, 0.6409, 0.648], ["O", 0.3723, 0.0243, 0.6988], ["O", 0.1928, 0.3586, 0.8125], ["O", 0.0681, 0.7237, 0.864], ["O", 0.9556, 0.3264, 0.7882], ["O", 0.2247, 0.4673, 0.7484], ["Ta", 0.0074, 0.247, 0.8289], ["O", 0.697, 0.655, 0.8082], ["O", 0.856, 0.2014, 0.6481], ["Ta", 0.0071, 0.9839, 0.6885], ["O", 0.8772, 0.8412, 0.8549], ["O", 0.0302, 0.5084, 0.9619], ["O", 0.3527, 0.7091, 0.6474], ["O", 0.8617, 0.2899, 0.8366], ["O", 0.8216, 0.1222, 0.7507], ["O", 0.9956, 0.8683, 0.8035], ["O", 0.9852, 0.9701, 0.9611], ["O", 0.1299, 0.8233, 0.9606], ["O", 0.6344, 0.8345, 0.6505], ["Ta", 0.2288, 0.5478, 0.9315], ["O", 0.3385, 0.9581, 0.8704], ["O", 0.3332, 0.6681, 0.9614], ["Ta", 0.862, 0.5185, 0.7407], ["O", 0.6133, 0.0554, 0.9137], ["O", 0.4782, 0.2727, 0.9185], ["Ta", 0.992, 0.6652, 0.6726], ["O", 0.824, 0.6767, 0.9635], ["Ta", 0.9997, 0.2874, 0.7489], ["Ta", 0.908, 0.4542, 0.9285], ["O", 0.0369, 0.2055, 0.8649], ["Ta", 0.3369, 0.1437, 0.7262], ["Ta", 0.3273, 0.0855, 0.8469], ["O", 0.5124, 0.5634, 0.8557], ["O", 0.8675, 0.9726, 0.7112], ["Ta", 0.9864, 0.8275, 0.9408], ["O", 0.1939, 0.1982, 0.9107], ["O", 0.7101, 0.5539, 0.7503], ["Ta", 0.0169, 0.3348, 0.6682], ["O", 0.1929, 0.4879, 0.6873], ["O", 0.18, 0.121, 0.7028], ["O", 0.4487, 0.3939, 0.8048], ["O", 0.1675, 0.0754, 0.8579], ["O", 0.7305, 0.3496, 0.9592], ["O", 0.129, 0.6849, 0.7028], ["O", 0.8829, 0.0337, 0.9063], ["Ta", 0.5837, 0.4585, 0.8348], ["O", 0.2452, 0.6922, 0.9076], ["O", 0.6694, 0.8167, 0.9564], ["Ta", 0.4947, 0.8461, 0.6711], ["Ta", 0.641, 0.6617, 0.7661], ["O", 0.4918, 0.0005, 0.6496], ["Ta", 0.5939, 0.2052, 0.9314], ["Ta", 0.7659, 0.2904, 0.8017], ["O", 0.5959, 0.8145, 0.8989], ["Ta", 0.7238, 0.978, 0.927], ["O", 0.7531, 0.557, 0.8618], ["O", 0.6265, 0.9785, 0.7012], ["O", 0.7657, 0.3468, 0.7608], ["O", 0.4515, 0.5823, 0.7737], ["O", 0.5505, 0.9134, 0.7611], ["O", 0.039, 0.9084, 0.9028], ["Ta", 0.3032, 0.386, 0.7777], ["O", 0.6306, 0.2924, 0.6479], ["O", 0.8494, 0.5173, 0.7007], ["O", 0.5267, 0.5086, 0.9573], ["O", 0.6342, 0.7448, 0.73], ["Ta", 0.3346, 0.3234, 0.9334], ["O", 0.3296, 0.1536, 0.6463], ["O", 0.4744, 0.2829, 0.6997], ["Ta", 0.9017, 0.7119, 0.8788], ["O", 0.2062, 0.3736, 0.9579], ["O", 0.017, 0.4743, 0.7377], ["O", 0.3172, 0.2096, 0.9643]]}, "definitions": "The barrier for holes is the channel's valence edge less the insulator's, and that for electrons is the insulator's conduction edge less the channel's. By our own rule, the glass's valence edge passes over one filled level for every 20 anions, which in oxides usually puts it 0.2 to 0.7 eV under the highest, and with nitrogen can put it further. Its conduction edge passes over up to as many empty levels that are spread over fewer than ten atoms.", "run_times": ["r²SCAN and HSE06 on the channel's crystal (4 atoms): 11 s on 16 vCPUs (Intel Xeon).", "melt, quench and vibrations of the glass with PET-MAD, 6 runs (102 atoms): 797 to 1,451 s each on 4 vCPUs (AMD EPYC, Intel Xeon).", "r²SCAN relaxation of the glass in the DFT code, 6 runs (102 atoms): 92 to 294 s each on 16 vCPUs (AMD EPYC).", "levels of the glass in the DFT code, once with HSE06 and twice with dielectric-dependent PBE0, 6 runs (102 atoms): 207 to 438 s each on 16 vCPUs (AMD EPYC, Intel Xeon).", "melt and quench of the insulator on the channel with PET-MAD, 10 runs (279 atoms): 1,148 to 1,778 s each on 16 vCPUs (AMD EPYC, Intel Xeon).", "r²SCAN relaxation of the stack in the DFT code, 10 runs (369 atoms): 401 to 1,709 s each on 16 vCPUs (AMD EPYC, Intel Xeon)."]}